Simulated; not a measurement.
{"formula": "YMgAl4", "space_group": "P-3m1", "property": "Bader charges", "method": {"name": "r²SCAN, with Bader's analysis of the density", "program": "our DFT code", "known_error": "In our tests on over 100 crystals, our DFT code's and VASP's mean charges of an element differed by 0.01 e in the median, and by about 0.3 e at most, in perchlorates, where our DFT code's match a calculation with all the electrons."}, "notes": ["Sites are numbered by element in the order of the structure's list, and are given only where an element's atoms differ by 0.05 e or more.", "A Bader charge is not an oxidation state: in a salt it's usually smaller, and in an alloy it also counts how the atoms share the space.", "Our own script averages the atoms' charges, and gives any maximum of the density on a bond between two like atoms of a non-metal or metalloid to those atoms.", "Electrons between the atoms, as in an electride, count as an atom's unless the density has a maximum there."], "values": {"mean_charges_e": {"Y": 1.34, "Mg": 1.52, "Al": -0.72}, "charges_of_unlike_sites_e": {"Al1": -0.39, "Al2": -0.87, "Al3": -0.75}, "mean_basin_volumes_Å3": {"Y": 17.0, "Mg": 7.2, "Al": 22.8}}, "structure": {"cell": {"a": 5.517, "c": 8.753}, "sites": [["Y", "2d", "1/3", "2/3", 0.0687], ["Mg", "2d", "1/3", "2/3", 0.4426], ["Al", "1a", 0, 0, 0], ["Al", "1b", 0, 0, 0.5], ["Al", "6i", 0.171, 0.829, 0.7473]], "relaxed_in": "r²SCAN", "starting_structure": "a calculated one from the Materials Project"}, "ground_state": {"method": "r²SCAN", "program": "our DFT code", "energy_above_hull_meV_per_atom": 28, "magnetic_order": "none"}, "run_times": {"this_property": ["Our DFT code, r²SCAN single point with Bader charges (12 atoms, 450 k-points): 18 s on 4 vCPUs (AMD EPYC)."]}}